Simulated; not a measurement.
{"fragment": "Ru(Me-amd)2(CO)2", "formula": "RuC10H18N4O2", "covered_by": "O*, 10 in the cell, or 5.9 a nm²", "abbreviations": {"Me-amd": "N,N'-dimethylacetamidinate, C4H9N2"}, "face": "Ru(10-15)", "about": "Part of a network of reactions for the thermal atomic layer deposition of Ru on itself. The slab was cut from the crystal at rev-vdW-DF2's lattice (a = 2.711, c = 4.276 Å), and is 7.2 Å thick, with its lowest 50% of atoms held. It has narrow (0001) terraces, between steps of both close-packed sorts. In rev-vdW-DF2's tests of this slab with Cl, CO and an adatom, a finer k-mesh than the energies' moved an energy of adsorption by up to 0.01 eV (0.6%), a wider cell (where the site was the same) by 0.01 eV (0.6%), and more held layers by 0.13 eV (7.0%), where the percentages are of those energies' mean size.", "method": "Plane-wave PAW DFT in our DFT code. rev-vdW-DF2 made the structures and vibrations, from starts that learned potentials proposed, and r²SCAN+rVV10, optB88-vdW and RPBE are single points on those structures. optB88-vdW is close kin to rev-vdW-DF2, so their agreement shows little. RPBE has no dispersion, so it binds large fragments too weakly, to the slab and to each other. A star marks what is adsorbed. Energies are electronic, with no zero-point energy unless they say so. PET-MAD ran with D3 dispersion. The slab is Ru100, with its lowest 50 atoms held, in a cell of 1.69 nm² by 25 Å, with a dipole correction. Its k-mesh is 2×2 shifted for structures and 2×2 shifted for energies, which are extrapolated from a Gaussian smearing of 0.2 eV. Each energy had a search for lower electronic states. rev-vdW-DF2's also tested for a magnet, and the other methods have spin only where it found one. In a bond or a structure the slab's atoms are marked (s) and the layer's (l), and z is from the slab's highest atom under the layer alone. Atoms count as bonded within 1.22 times the sum of their covalent radii plus 0.1 Å, and hollows of different stacking aren't told apart. Wavenumbers are with the slab held still, so by the reduced mass the stretch of a bond to one of its atoms is too low, by up to about half where that atom is much the lighter. The layer is held still too, so the stretch of a heavy atom's bond to one of its light atoms can be several times too low. The layer's copies are spectators, and whatever the equation names is added to them. Every structure has that same count, which stay whole on the slab but are arranged anew, and its energy is taken against the layer alone, as its own search arranged it, which needn't be the lowest way. What is added can squeeze the spectators into the rest of a small cell, which can cost more than on a wide face at this coverage. Only a metal atom that is added, bare or in a complex, may bond to spectators, and not if one of its ligands is their like. Any other bond to one counts as another species, and so as another step. Whether such a layer would form, or last at a process's temperature, isn't tested here.", "the_layer_alone_in_rev-vdW-DF2": {"copies_by_their_bonds": {"O to 3 Ru": 8, "O to 2 Ru": 2}}, "known_errors": ["Against 9 binding energies of H, O and small molecules on Ru, Rh and Ir, derived from measurements, the mean absolute error was 0.33 eV (29% of the mean size) in rev-vdW-DF2, 0.49 (43%) in r²SCAN+rVV10, 0.33 (29%) in optB88-vdW and 0.29 (25%) in RPBE. In rev-vdW-DF2, all of them were too strong. RPBE's error is mostly that of NH₃ and two alkanes, which it binds too weakly or not at all. In rev-vdW-DF2, 7 differences between them of over 0.2 eV (0.61 on average) were 25% off, and 100% had the right sign. So rev-vdW-DF2 missed our pass mark (0.2 eV and 25%, with differences under 50% off and 85% right in sign). Trends between faces are barely tested. No measured case had a halogen, a precursor or a large ligand, or was on Mo or a compound.", "In all 26 whole reactions that were checked against tabulated enthalpies (of metal halides, carbonyls and RuO₄), all four methods put the way from the gaseous precursor to the film too far uphill, by a mean 1.6 to 1.9 eV a molecule (47% to 57% of the mean size). Their spread doesn't show this error, and how it's shared among the steps is unknown.", "That check is of clean faces. Among spectators only two values were checked, water's binding among O on Ru and CO's barrier to burning among O on Rh (with 0.44 of a layer, against the measured 0.5), and the mean absolute error was 0.18 eV (20% of the mean size) in rev-vdW-DF2, 0.33 (37%) in r²SCAN+rVV10, 0.18 (21%) in optB88-vdW and 0.27 (30%) in RPBE. These are too few for a pass.", "A lower arrangement may exist. A fragment that is no step's reactant has seldom had such a start.", "Of 161 random states and tops on covered faces, a search twice as long from another seed found one lower by over 0.1 eV for 29 (18%), by 1.12 eV at most, and only a higher one for 25. It found one for 1 of the 2 that had none.", "In 14 random cases with no spin in the narrower cells, VASP's r²SCAN+rVV10 gave the saddles' heights over their two ends within 0.008 eV of this program's on average (1.0% of their mean size), and 0.04 eV at worst."], "search": "The learned potential PET-MAD relaxed 56 starts, and then 32 changes to the lowest. The starts brought the free molecule down onto the layer or into a hole in it, or took its poses from the clean face, so a lower form may lie behind a barrier. One more had DFT's state on the clean face, held while the spectators settled. Some were set aside, as it broke up (3 starts). Another learned potential relaxed the lowest again. DFT relaxed 3 of the proposed structures.", "reaction": "Ru(Me-amd)2(CO)2(g) → Ru(Me-amd)2(CO)2*", "its_energy_eV": {"covered": {"rev-vdW-DF2": -3.88, "r²SCAN+rVV10": -4.7, "optB88-vdW": -3.94, "RPBE": 0.4, "range": "5.10 eV, 158% of their mean size (0.82 eV without RPBE)", "signs": "differ, but only by RPBE's"}, "clean": {"rev-vdW-DF2": -5.67, "r²SCAN+rVV10": -6.44, "optB88-vdW": -5.54, "RPBE": -1.88}}, "rise_from_the_clean_face_eV": {"rev-vdW-DF2": 1.79, "r²SCAN+rVV10": 1.74, "optB88-vdW": 1.61, "RPBE": 2.29, "range": "0.68 eV, 37% of their mean size (0.18 eV without RPBE)", "signs": "agree"}, "entrance": "PET-MAD pressed the molecule through the layer onto the slab and lifted it off in several ways, and DFT relaxed only the highest point of the lowest one or two, with the height of its centre held and springs that keep its bonds from stretching far, which can raise it. A point whose layer then moved by over 0.8 Å is passed over, so the easiest way in may be lower. It lay 2.1 Å from the slab, and at -0.88 eV against the free molecule in rev-vdW-DF2. So no clear barrier over the gas was seen, but the potential may hide one further in.", "in_rev-vdW-DF2": {"bonded": "Ru to 2 Ru; N to 1 Ru (×4); C to 1 Ru (×2)", "bonded_on_the_clean_face": "Ru to 2 Ru; N to 1 Ru (×3); C to 1 Ru (×3); N to 2 Ru; O to 1 Ru", "bonds_to_the_slab_Å": {"Ru1–Ru(s)": [2.79, 3.12], "N6–Ru(s)": [2.08], "C7–Ru(s)": [2.18], "N12–Ru(s)": [2.07], "N21–Ru(s)": [2.23], "N27–Ru(s)": [2.04], "C32–Ru(s)": [2.01]}, "own_bonds_Å": {"Ru1–N6": 2.11, "C2–N6": 1.47, "N6–C7": 1.4, "C7–C8": 1.5, "Ru1–N12": 2.2, "C7–N12": 1.44, "N12–C13": 1.47, "Ru1–N21": 2.33, "C17–N21": 1.48, "N21–C22": 1.4, "C22–C23": 1.5, "C22–N27": 1.32, "N27–C28": 1.47, "Ru1–C32": 1.99, "C32–O33": 1.21, "Ru1–C34": 1.84, "C34–O35": 1.16}, "bader_charge_e": -0.47, "bader_charges_e": {"Ru1": 0.89, "C2": 0.31, "N6": -0.99, "C7": 0.58, "C8": 0.03, "N12": -0.98, "C13": 0.33, "C17": 0.3, "N21": -1.01, "C22": 0.94, "C23": 0.02, "N27": -1.12, "C28": 0.31, "C32": 0.63, "O33": -1.1, "C34": 0.92, "O35": -1.12}, "work_function_eV": {"the_layer_alone": 5.87, "with_it": 4.34}, "wavenumbers_cm-1": "44 70 77 84 87 89 106 114 133 138 148 179 196 201 206 218 224 227 234 245 253 261 268 294 309 326 353 359 367 378 391 408 435 453 488 490 505 515 525 527 537 551 585 603 622 733 791 884 942 995 1008 1010 1012 1070 1082 1086 1091 1094 1100 1102 1105 1122 1134 1211 1256 1297 1348 1358 1380 1389 1390 1394 1403 1410 1413 1421 1424 1425 1429 1435 1438 1441 1453 1470 1505 1586 1938 2915 2917 2920 2927 2931 2936 2982 2984 2984 2998 3002 3004 3013 3027 3046 3060 3063 3084", "to_the_nearest_spectators_Å": ["H9–O(l) 2.25", "H4–O(l) 2.56", "C13–O(l) 2.72"], "structure_Å": "Ru1 0.00 0.00 1.36; C2 -0.62 2.95 2.22; H3 -0.81 2.58 3.24; H4 -1.57 2.96 1.66; H5 -0.24 3.99 2.28; N6 0.33 2.08 1.53; C7 1.68 2.01 1.92; C8 2.28 2.88 2.98; H9 1.93 3.91 2.89; H10 3.38 2.90 2.88; H11 2.03 2.50 3.99; N12 2.06 0.63 1.81; C13 2.90 0.10 2.89; H14 3.17 -0.94 2.68; H15 3.84 0.66 2.97; H16 2.36 0.14 3.85; C17 1.25 -2.69 1.87; H18 1.38 -3.78 1.95; H19 1.44 -2.24 2.86; H20 1.99 -2.30 1.17; N21 -0.09 -2.33 1.37; C22 -1.11 -2.79 2.21; C23 -0.80 -3.34 3.58; H24 -1.66 -3.25 4.25; H25 0.06 -2.86 4.05; H26 -0.56 -4.42 3.47; N27 -2.35 -2.82 1.78; C28 -3.47 -3.20 2.66; H29 -4.39 -3.21 2.06; H30 -3.33 -4.21 3.08; H31 -3.60 -2.46 3.46; C32 -1.98 0.07 1.18; O33 -2.97 0.16 1.88; C34 -0.37 -0.10 3.16; O35 -0.65 -0.17 4.29; Ru(s) 0.82 -0.46 -1.62; Ru(s) -1.76 -0.32 -0.78; Ru(s) 1.41 2.85 -0.07; Ru(s) 2.79 0.62 -0.12; Ru(s) -0.50 -2.71 -0.79; Ru(s) -3.04 -2.60 -0.13; O(l) 1.77 4.63 0.76; O(l) -3.91 2.99 0.62; O(l) 4.52 0.02 0.71"}, "notes": ["Ru(Me-amd)2(CO)2* is bound differently on the clean face (Ru to 2 Ru; N to 1 Ru (×3); C to 1 Ru (×3); N to 2 Ru; O to 1 Ru), so the two faces' values are of unlike states."], "doubts": ["Some of these results are doubtful; see the notes after them."], "notes_on_the_results": {"doubts": ["In rev-vdW-DF2 1 of 4 starts of Ru(Me-amd)2(CO)2* on the clean face didn't stay as they were. The lowest of those became Ru(Me-amd)(CO)2* + Me-amd*, 0.19 eV below the given state, which may be short-lived."]}, "run_times": ["a search for a fragment's layers with the learned potential PET-MAD (140 atoms): 4,876 s on 16 vCPUs (AMD EPYC).", "anneals by molecular dynamics, and relaxations with a learned potential, and not DFT (110 atoms): 48 s on one shared H100.", "relaxations with a learned potential, and not DFT, 2 runs (110 to 145 atoms): 1 to 2 s each on one shared H100.", "rev-vdW-DF2 relaxation of a slab in our DFT code, 8 runs (110 to 145 atoms): 116 to 1,234 s each on 16 vCPUs (AMD EPYC, Intel Xeon).", "rev-vdW-DF2 single point on a slab in our DFT code, with a search for lower electronic states, 7 runs (110 to 145 atoms): 52 to 2,785 s each on 16 vCPUs (AMD EPYC, Intel Xeon).", "a search for a fragment's poses with the learned potential PET-MAD (135 atoms): 2,408 s on 16 vCPUs (AMD EPYC).", "a search for a fragment's poses among spectators with the learned potential PET-MAD (145 atoms): 2,497 s on 16 vCPUs (AMD EPYC).", "a search for spectators' places around a held fragment with the learned potential PET-MAD (145 atoms): 189 s on 16 vCPUs (Intel Xeon).", "r²SCAN+rVV10 single point on a slab in our DFT code, with a search for lower electronic states, 4 runs (110 to 145 atoms): 335 to 720 s each on 16 vCPUs (AMD EPYC, Intel Xeon).", "optB88-vdW single point on a slab in our DFT code, with a search for lower electronic states, 4 runs (110 to 145 atoms): 95 to 116 s each on 16 vCPUs (AMD EPYC, Intel Xeon).", "RPBE single point on a slab in our DFT code, with a search for lower electronic states, 4 runs (110 to 145 atoms): 61 to 84 s each on 16 vCPUs (AMD EPYC).", "rev-vdW-DF2 force constants of an adsorbate by finite differences in our DFT code, 6 runs (145 atoms): 1,306 to 3,440 s each on 16 vCPUs (AMD EPYC, Intel Xeon).", "rev-vdW-DF2 relaxation with a molecule's height held in our DFT code, with the learned potential PET-MAD choosing the steps, 2 runs (145 atoms): 901 to 1,085 s each on 16 vCPUs (Intel Xeon)."]}